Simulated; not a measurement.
{"formula": "RbNaOsO4", "space_group": "I-4", "property": "orbital make-up of the electronic states", "method": {"name": "r²SCAN, with Löwdin's projections of the states", "program": "our DFT code", "known_error": "In our tests on 61 crystals, our DFT code and VASP agreed within 0.05 eV on a centre and 1 point on a share nine times in ten, but another choice of orbitals often changes a share by 10 to 60% of itself, and typically moves a centre by 0.1 eV, or by 0.3 for an early metal's d and 0.7 for a metal's p."}, "notes": ["Our DFT code projects the states on free atoms' orbitals, made orthogonal by Löwdin's method, and our own script averages over energy, so counts and shares are approximate.", "A shell's centre is the mean energy of the middle 80% of its filled states, over all its element's atoms, and its marks are the means around their 10% and 90% points. Its count includes its share of the bonds, so a formally empty shell has one too.", "What a shell has below the lowest energy that is counted, as in the 2s bands of N, O and F, is left out, so its count can be short.", "Energies are from the valence-band top, and states are counted down to −12 eV, or −17 for Rb 4p. A shell may have gaps between its marks, so its centre is a mean and needn't be a level. Weight in a distant band can pull a mark far out, and the centre too.", "The shares of the highest filled and the lowest empty state are means over any states that are degenerate with them. Those within 0.3 eV can differ, since a flatter band nearby can outweigh that state.", "The rest of the states lies in shells that aren't named, such as most elements' outer s, or in no orbital, as between the atoms. Most metals' empty p shells aren't projected on, so their neighbours' counts and shares take in part of that weight.", "These states are calculated without spin–orbit coupling, which would split Os 5d and Rb 4p.", "The remaining notes are on the crystal's structure and ground state.", "The gap in r²SCAN is typically 20 to 30% too narrow, by our tests."], "structure": {"cell": {"a": 6.183, "c": 7.692}, "sites": [["Rb", "2a", 0, 0, 0], ["Na", "2b", 0, 0, 0.5], ["Os", "2c", 0, 0.5, 0.25], ["O", "8g", 0.1391, 0.2661, 0.3232]], "relaxed_in": "r²SCAN", "starting_structure": "a calculated one from the Alexandria database"}, "values": {"filled_shells": {"Rb 4p": {"electrons_per_atom": 6.0, "centre_eV": -10.3, "lower_mark_eV": -10.4, "upper_mark_eV": -10.2}, "Os 5d": {"electrons_per_atom": 5.1, "centre_eV": -5.4, "lower_mark_eV": -6.8, "upper_mark_eV": -0.5}, "O 2p": {"electrons_per_atom": 4.8, "centre_eV": -3.74, "lower_mark_eV": -6.4, "upper_mark_eV": -1.9}}, "shares_within_0.3_eV_of_the_valence_band_top_percent": {"O 2p": 44, "Os 5d": 40, "the rest": 16}, "shares_within_0.3_eV_of_the_conduction_band_bottom_percent": {"O 2p": 47, "Os 5d": 46, "the rest": 7}, "shares_of_the_highest_filled_state_percent": {"O 2p": 44, "Os 5d": 41, "the rest": 15}, "shares_of_the_lowest_empty_state_percent": {"Os 5d": 47, "O 2p": 42, "the rest": 11}}, "ground_state": {"method": "r²SCAN", "program": "our DFT code", "energy_above_hull_meV_per_atom": 95, "magnetic_order": "none"}, "notes_on_the_results": {"notes": ["The highest energy at which Rb 4p holds most of the states is −10.18 eV, and the next band begins 3.15 eV above that."]}, "run_times": {"this_property": ["Our DFT code, r²SCAN single point with density of states (7 atoms, 6×6×6 k-mesh, 13×13×13 k-mesh for the density of states): 20 s on 16 vCPUs (Intel Xeon)."]}}